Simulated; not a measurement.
{"material": "amorphous Ti₃₈Zr₃₃Nb₂₉ oxide", "family": "optical oxide films and glasses", "design": {"base": "Nb", "second": "Zr", "second_percent": 33, "third": "Ti", "third_percent": 38, "fourth": null, "fourth_percent": 0}, "nominal_atomic_percent": {"Nb": 9.22, "O": 68.2, "Ti": 12.08, "Zr": 10.49}, "method": "One cell of this glass, which learned potentials quenched from the melt and DFT then relaxed. One cell's values scatter about the glass's. Springs kept the hot anions from pairing. So fast a quench leaves more disorder than a real glass has, and the composition may really crystallise or unmix. VASP then calculated the cells in r²SCAN+rVV10 at one k-point, without spin. A cell counts as relaxed if no force is over 0.15 eV/Å. A learned potential proposes how the ions follow a strain or a field, and directions in which it slides are pinned. That can leave one cell's modulus a fifth too high. The moduli are Voigt's averages, an upper bound. Neighbours are counted within 1.32 times the cation's usual distance to its three nearest anions, and their means are over the cations. The mean bond length averages each kind of bond's median. The formation energy is from the elements' crystals and molecules, whose runs had their own cutoff and k-meshes, with no correction. The electrons' responses are plain r²SCAN's. The spectrum is of independent electrons on a finer mesh, with the empty bands raised by HSE06's shift. Tauc's line is fitted where α is 30,000 to 200,000 per cm, and no gap is given where it ends well below the cells' lowest transitions. The index is at 633 nm, from ε∞ in a finite field, with that spectrum's dispersion.", "check_against_measurements": {"summary": "Against measurements on dense films and bulk glasses of oxides and oxynitrides, this method's mean error, and its root-mean-square error in a change, were: density 1% low and 5% (45 cases); Young's modulus 18% low and 21% (29 cases); index 1% high and 3% (34 cases); dielectric constant κ 3% low and 37% (76 cases); Tauc gap 13% low and 23% (31 cases, and 1 with no value). Over amorphous materials of all sorts, they were 1% high and 2% for 50 bond lengths, and 1% high and 13% for 53 coordination numbers. No formation energy or thermal conductivity was compared.", "properties": {"density": {"bar": "met", "least_change_taken_as_resolved": "12%"}, "Young's modulus": {"bar": "missed, with an error in a change of 21% (23% among films), against a bar of 11% and 64% for predicting no change", "least_change_taken_as_resolved": "26%"}, "refractive index": {"bar": "missed, with an error in a change of 4.1% among films, against a bar of 3.5% and 19% for predicting no change", "least_change_taken_as_resolved": "7%"}, "dielectric constant κ": {"bar": "missed, with an error in a change of 37% (45% among films), against a bar of 15% and 90% for predicting no change", "least_change_taken_as_resolved": "57%"}, "Tauc gap": {"bar": "missed, with an error in a change of 23%, against a bar of 9% and 39% for predicting no change", "least_change_taken_as_resolved": "26%"}, "mean bond length": {"bar": "missed, with an error in a change of 2.7% among films, against a bar of 2% and 22% for predicting no change", "least_change_taken_as_resolved": "4%"}, "mean coordination number": {"bar": "missed, with an error in a change of 13% (15% among films), against a bar of 10% and 69% for predicting no change", "least_change_taken_as_resolved": "17%"}}}, "known_limit": "In the comparison with measurements, five of nine films with much La or Zr had a calculated κ of 1.6 to 1.8 times the measured one, though two of LaLuO₃ had a third too little. So a rise in κ that comes from adding either may not be real.", "atoms_in_the_cell": {"Nb": 10, "O": 71, "Ti": 12, "Zr": 11}, "density_g_per_cm3": 4.594, "youngs_modulus_gpa": 100.158, "mean_coordination": 5.818, "mean_bond_length_angstrom": 2.013, "formation_energy_ev_per_atom": -3.263, "bulk_modulus_gpa": 93.48, "shear_modulus_gpa": 37.898, "failures": [], "structure_from_the_learned_potential": {"cubic_cell_side_angstrom": 10.959, "positions_angstrom": {"Nb": [[1.59, 0.46, 8.143], [2.492, 8.572, 3.614], [9.19, 4.575, 2.456], [5.857, 6.868, 1.897], [8.415, 2.542, 5.339], [9.275, 10.407, 4.864], [2.825, 1.86, 0.512], [2.827, 5.285, 2.109], [5.043, 1.762, 6.881], [5.876, 6.864, 5.312]], "O": [[10.105, 3.083, 10.323], [4.72, 1.763, 0.268], [2.617, 4.559, 6.677], [4.969, 3.153, 8.04], [8.247, 7.182, 10.175], [5.934, 5.36, 0.607], [0.31, 6.385, 6.675], [7.46, 6.705, 6.271], [9.903, 6.308, 3.23], [8.185, 3.705, 1.147], [10.818, 8.642, 0.09], [5.329, 10.831, 2.834], [8.424, 0.811, 6.279], [3.223, 8.384, 10.284], [3.313, 10.765, 0.879], [5.94, 0.557, 7.948], [0.708, 4.405, 4.697], [3.262, 4.189, 3.741], [7.787, 6.317, 1.927], [8.916, 4.852, 8.77], [10.086, 9.996, 6.597], [1.734, 10.391, 6.444], [1.325, 5.19, 1.135], [3.423, 5.846, 8.876], [3.098, 1.372, 7.292], [5.945, 2.994, 2.487], [10.699, 10.496, 3.668], [0.573, 10.904, 1.18], [10.543, 3.389, 2.447], [6.759, 3.233, 10.316], [5.736, 8.17, 8.664], [1.438, 1.808, 4.86], [1.802, 3.137, 10.557], [2.579, 10.468, 3.892], [0.958, 9.715, 8.818], [9.848, 5.529, 0.328], [3.927, 6.63, 1.534], [9.866, 7.859, 8.372], [6.971, 0.44, 0.254], [7.498, 10.47, 4.227], [10.956, 1.343, 7.972], [9.344, 10.878, 10.158], [3.89, 9.623, 7.941], [9.266, 8.448, 4.641], [1.114, 8.289, 5.014], [9.372, 1.039, 1.557], [3.943, 2.394, 5.211], [5.683, 4.879, 5.845], [2.159, 0.657, 9.947], [4.746, 10.941, 5.601], [9.525, 1.574, 4.214], [8.83, 9.06, 1.877], [4.335, 8.376, 4.006], [6.437, 2.419, 5.56], [2.103, 6.511, 3.578], [2.034, 1.961, 2.165], [6.539, 5.727, 8.809], [9.433, 3.451, 6.502], [8.491, 1.932, 8.716], [5.803, 8.521, 1.073], [2.169, 7.578, 7.729], [5.468, 5.775, 3.578], [8.175, 3.988, 3.961], [3.723, 3.869, 1.105], [6.101, 8.828, 5.936], [0.751, 6.223, 9.661], [7.671, 9.535, 8.018], [6.741, 7.924, 3.587], [4.569, 6.913, 6.665], [1.994, 8.637, 1.892], [0.604, 4.139, 8.485]], "Ti": [[5.666, 9.697, 7.517], [8.561, 7.788, 3.058], [2.743, 0.546, 5.334], [3.781, 7.915, 8.685], [1.694, 5.658, 7.934], [0.462, 4.426, 10.494], [5.731, 9.914, 4.327], [9.804, 10.294, 0.866], [2.193, 3.537, 5.164], [9.809, 3.367, 8.399], [5.551, 3.421, 0.793], [10.19, 7.194, 10.161]], "Zr": [[0.524, 8.499, 7.082], [7.804, 5.153, 10.515], [9.059, 0.056, 8.121], [5.338, 10.556, 0.933], [5.282, 3.706, 4.21], [7.73, 7.47, 8.209], [8.312, 1.848, 10.825], [1.817, 9.627, 0.006], [0.165, 1.34, 2.768], [0.384, 6.351, 4.659], [4.967, 5.146, 7.787]]}}, "structure_relaxed_by_dft": {"cubic_cell_side_angstrom": 10.96, "positions_angstrom": {"Nb": [[1.591, 0.481, 8.152], [2.496, 8.571, 3.607], [9.197, 4.58, 2.412], [5.844, 6.875, 1.909], [8.416, 2.563, 5.311], [9.287, 10.42, 4.869], [2.832, 1.862, 0.53], [2.81, 5.268, 2.116], [5.059, 1.753, 6.884], [5.885, 6.854, 5.31]], "O": [[10.09, 3.071, 10.32], [4.728, 1.757, 0.283], [2.632, 4.564, 6.703], [4.989, 3.144, 8.047], [8.25, 7.187, 10.186], [5.913, 5.368, 0.601], [0.334, 6.399, 6.688], [7.485, 6.716, 6.248], [9.895, 6.298, 3.216], [8.146, 3.689, 1.14], [10.824, 8.644, 0.078], [5.349, 10.833, 2.819], [8.426, 0.812, 6.26], [3.28, 8.453, 10.315], [3.289, 10.801, 0.928], [5.953, 0.535, 7.943], [0.717, 4.435, 4.695], [3.263, 4.203, 3.757], [7.768, 6.316, 1.918], [8.941, 4.882, 8.783], [10.093, 9.993, 6.6], [1.74, 10.407, 6.455], [1.298, 5.166, 1.16], [3.425, 5.856, 8.899], [3.113, 1.363, 7.301], [5.923, 2.993, 2.497], [10.728, 10.494, 3.678], [0.562, 10.927, 1.157], [10.526, 3.371, 2.443], [6.738, 3.238, 10.296], [5.748, 8.169, 8.675], [1.444, 1.822, 4.871], [1.792, 3.138, 10.567], [2.582, 10.466, 3.894], [0.97, 9.735, 8.828], [9.83, 5.515, 0.362], [3.915, 6.618, 1.55], [9.882, 7.851, 8.389], [6.971, 0.435, 0.257], [7.514, 10.423, 4.236], [10.948, 1.35, 7.977], [9.334, 10.878, 10.139], [3.902, 9.604, 7.918], [9.316, 8.433, 4.623], [1.147, 8.302, 5.034], [9.363, 1.03, 1.547], [3.944, 2.395, 5.222], [5.708, 4.87, 5.86], [2.189, 0.665, 9.949], [4.751, 10.948, 5.584], [9.504, 1.559, 4.188], [8.838, 9.057, 1.873], [4.348, 8.362, 3.973], [6.445, 2.405, 5.556], [2.076, 6.523, 3.569], [2.034, 1.983, 2.179], [6.539, 5.725, 8.795], [9.436, 3.451, 6.493], [8.478, 1.947, 8.705], [5.805, 8.525, 1.086], [2.174, 7.585, 7.784], [5.467, 5.775, 3.592], [8.179, 3.989, 3.943], [3.718, 3.865, 1.098], [6.071, 8.815, 5.922], [0.742, 6.2, 9.681], [7.683, 9.509, 7.985], [6.751, 7.924, 3.592], [4.556, 6.898, 6.649], [1.973, 8.647, 1.888], [0.6, 4.131, 8.483]], "Ti": [[5.677, 9.677, 7.507], [8.569, 7.785, 3.06], [2.756, 0.552, 5.33], [3.8, 7.924, 8.719], [1.695, 5.667, 7.954], [0.455, 4.401, 10.506], [5.726, 9.903, 4.308], [9.78, 10.307, 0.849], [2.184, 3.554, 5.18], [9.808, 3.381, 8.389], [5.562, 3.428, 0.796], [10.189, 7.19, 10.174]], "Zr": [[0.547, 8.518, 7.096], [7.781, 5.161, 10.517], [9.041, 0.066, 8.1], [5.323, 10.561, 0.914], [5.282, 3.706, 4.224], [7.753, 7.452, 8.207], [8.303, 1.853, 10.811], [1.807, 9.641, 0.018], [0.169, 1.325, 2.769], [0.362, 6.389, 4.665], [4.949, 5.134, 7.788]]}}, "run_times": ["melt and quench on the learned potential PET-MAD-S 1.6 (with VASP's single points, to correct its pressure), 6 runs (97 to 104 atoms): 4,463 to 6,915 s each on 4 vCPUs (AMD EPYC, Intel Xeon).", "r²SCAN+rVV10 relaxation in VASP, 6 runs (97 to 104 atoms): 367 to 1,829 s each on 16 vCPUs (AMD EPYC, Intel Xeon).", "r²SCAN response to a field in VASP, 4 runs (97 to 101 atoms): 1,846 to 3,681 s each on 16 vCPUs (AMD EPYC).", "r²SCAN+rVV10 force constants in VASP, 4 runs (97 to 101 atoms): 902 to 1,203 s each on 16 vCPUs (AMD EPYC).", "r²SCAN+rVV10 elastic constants in VASP, 6 runs (97 to 104 atoms): 950 to 3,184 s each on 16 vCPUs (AMD EPYC, Intel Xeon).", "HSE06 levels in VASP, 4 runs (97 to 101 atoms): 207 to 395 s each on 16 vCPUs (AMD EPYC, Intel Xeon).", "r²SCAN optical spectrum in VASP, 4 runs (97 to 101 atoms): 607 to 1,112 s each on 16 vCPUs (AMD EPYC, Intel Xeon)."]}